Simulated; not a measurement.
{"formula": "SnTe", "space_group": "Pnma", "property": "band gap", "method": {"name": "HSE06, without phonons or spin–orbit coupling, but for the values that name the coupling", "program": "dft"}, "notes": ["HSE06's band edges were sought on its k-mesh, at points where the ground state's bands lie at or near their edges, and where its own levels pointed to a narrower gap. So a place that symmetry doesn't fix is usually taken from those bands, and is only rough.", "The change that spin–orbit coupling makes to the gap is from HSE06 made self-consistent with it.", "In our tests on 16 gaps under 4 eV, HSE06 with the coupling was 0.2 eV narrower than measured on average, and it can be 1 eV narrower in an ionic crystal.", "Coordinates of k are in the reciprocal axes of the conventional cell."], "values": {"band_gap_eV": 0.47, "gap_type": "indirect", "valence_top_at": "near k = (0, 0, 0.37)", "conduction_bottom_at": "near k = (0, 0, 0.09)", "least_direct_gap_eV": 0.94, "least_direct_gap_at": "near k = (0.1, 0, 0.4)", "band_gap_with_spin_orbit_eV": 0.37, "least_direct_gap_with_spin_orbit_eV": 0.81}, "measured": ["Measured on SnTe (rock salt): band gap 0.18 eV (300 K, direct).", "Measured on SnTe (rock-salt, Fm-3m): band gap 0.3 eV (0 K, direct).", "Measured on SnTe (NaCl type, Fm-3m): band gap 0.18 eV (at L).", "Measured on SnTe (Fm-3m): band gap 0.18 eV.", "Measured on SnTe (NaCl type, Fm-3m): band gap 0.18 eV (300 K).", "Measured on SnTe (rock salt, Fm-3m): band gap 0.18 eV."], "structure": {"cell": {"a": 12.255, "b": 4.429, "c": 4.748}, "sites": [["Sn", "4c", 0.12, 0.25, 0.0922], ["Te", "4c", 0.358, 0.25, 0.0112]], "relaxed_in": "r²SCAN+rVV10", "starting_structure": "a calculated one from the Open Quantum Materials Database"}, "ground_state": {"method": "r²SCAN+rVV10", "program": "dft", "energy_above_hull_meV_per_atom": 13, "band_gap_eV": 0.28, "band_gap_with_spin_orbit_eV": 0.21, "magnetic_order": "none"}, "notes_on_the_results": {"notes": ["The remaining notes are on the crystal's structure and ground state.", "The crystal lies 13 meV per atom above another structure of this formula, a measured one (COD 4031692) in space group Fm-3m."], "on_the_method": {"known_error": "In our tests on 27 semiconductors to which it gave under 1 eV, HSE06 missed the measured gap by 0.2 eV on average."}}, "run_times": {"this_property": ["HSE06 single point with band energies, 4 runs (8 atoms): from 32 s (18 k-points, bands at 3 k-points) to 5.3 min (72 k-points, bands at 10 k-points) on 16 vCPUs, summing to 12 min.", "HSE06+SOC single point with band energies (8 atoms, 18 k-points, bands at 3 k-points): 5.1 min on 16 vCPUs (AMD EPYC).", "Together these used 4.6 vCPU-hours."]}}